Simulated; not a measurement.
{"formula": "Fe2P2O7", "space_group": "P-1", "property": "shifts of the vibrations at Γ with pressure", "method": {"name": "harmonic modes at Γ, from force constants by displacements in r²SCAN+U, in cells with 2% less and more volume, with the shape and atoms relaxed, in the same magnetic order", "program": "The DFT code, with our own scripts for the modes and their slopes", "known_error": "We haven't tested a magnet's slopes against measurement, but in 14 insulators without moments, half of 62 measured slopes, all under 10 cm⁻¹ per GPa, were met within 0.4."}, "notes": ["A Grüneisen parameter is −d ln ν/d ln V, and a slope is that times the frequency over the bulk modulus, both at zero pressure and 0 K.", "In our tests, two codes' Grüneisen parameters differed by up to 0.15 for lines above 170 cm⁻¹, and mostly by up to 0.4 for those from 90 to 150, and none under 90 was compared. For a line near 90 cm⁻¹ that pressure softens fast, they were −5.9 and −4.4.", "Polar modes are taken at their transverse frequencies.", "The cell's angles change too, so the axes' changes needn't add up to the volume's.", "Wavevectors q are in the reciprocal axes of the conventional cell.", "The remaining notes are on the crystal's structure and ground state.", "In our tests on oxides, the gap in r²SCAN with a U missed measured ones by 0.5 eV on average, and was about as often too wide as too narrow.", "r²SCAN+U can choose the wrong magnetic order, or give one to a crystal that really has none."], "caution": "Some of these results are doubtful; see the notes after them.", "values": {"highest_mode_slope_cm-1_per_GPa": 7.7, "highest_mode_gruneisen_parameter": 0.65, "least_gruneisen_parameter_of_modes_from_50_cm-1": null, "modes": [{"frequency_cm-1": 69, "symmetry": "Au", "allowed_in": "infrared", "gruneisen_parameter": null, "slope_cm-1_per_GPa": null, "kinetic_energy_and_motion": "O 75%, Fe 21%; bends P₂O₇ groups"}, {"frequency_cm-1": 127, "symmetry": "Ag", "allowed_in": "Raman", "gruneisen_parameter": null, "slope_cm-1_per_GPa": null, "kinetic_energy_and_motion": "Fe 97%"}, {"frequency_cm-1": 130, "symmetry": "Au", "allowed_in": "infrared", "gruneisen_parameter": -1.2, "slope_cm-1_per_GPa": -1.7, "kinetic_energy_and_motion": "O 93%; bends P₂O₇ groups"}, {"frequency_cm-1": 161, "symmetry": "Ag", "allowed_in": "Raman", "gruneisen_parameter": 2.3, "slope_cm-1_per_GPa": 4.0, "kinetic_energy_and_motion": "Fe 64%, O 23%"}, {"frequency_cm-1": 183, "symmetry": "Au", "allowed_in": "infrared", "gruneisen_parameter": null, "slope_cm-1_per_GPa": null, "kinetic_energy_and_motion": "Fe 50%, O 40%"}, {"frequency_cm-1": 187, "symmetry": "Ag", "allowed_in": "Raman", "gruneisen_parameter": 0.54, "slope_cm-1_per_GPa": 1.1, "kinetic_energy_and_motion": "Fe 70%, O 19%"}, {"frequency_cm-1": 206, "symmetry": "Ag", "allowed_in": "Raman", "gruneisen_parameter": 0.61, "slope_cm-1_per_GPa": 1.3, "kinetic_energy_and_motion": "O 86%; turns P₂O₇ groups"}, {"frequency_cm-1": 206, "symmetry": "Au", "allowed_in": "infrared", "gruneisen_parameter": 0.25, "slope_cm-1_per_GPa": 0.6, "kinetic_energy_and_motion": "O 90%; bends P₂O₇ groups"}, {"frequency_cm-1": 251, "symmetry": "Au", "allowed_in": "infrared", "gruneisen_parameter": 2.26, "slope_cm-1_per_GPa": 6.0, "kinetic_energy_and_motion": "Fe 49%, O 41%; stretches Fe–O"}, {"frequency_cm-1": 277, "symmetry": "Ag", "allowed_in": "Raman", "gruneisen_parameter": 1.82, "slope_cm-1_per_GPa": 5.4, "kinetic_energy_and_motion": "O 64%, Fe 24%; turns P₂O₇ groups"}, {"frequency_cm-1": 334, "symmetry": "Ag", "allowed_in": "Raman", "gruneisen_parameter": 1.16, "slope_cm-1_per_GPa": 4.1, "kinetic_energy_and_motion": "O 70%, P 18%"}, {"frequency_cm-1": 338, "symmetry": "Au", "allowed_in": "infrared", "gruneisen_parameter": 0.57, "slope_cm-1_per_GPa": 2.0, "kinetic_energy_and_motion": "O 51%, Fe 40%; stretches Fe–O"}, {"frequency_cm-1": 381, "symmetry": "Ag", "allowed_in": "Raman", "gruneisen_parameter": 0.89, "slope_cm-1_per_GPa": 3.6, "kinetic_energy_and_motion": "O 94%; bends P₂O₇ groups"}, {"frequency_cm-1": 396, "symmetry": "Ag", "allowed_in": "Raman", "gruneisen_parameter": 1.08, "slope_cm-1_per_GPa": 4.5, "kinetic_energy_and_motion": "O 83%; bends P₂O₇ groups"}, {"frequency_cm-1": 406, "symmetry": "Ag", "allowed_in": "Raman", "gruneisen_parameter": 0.29, "slope_cm-1_per_GPa": 1.3, "kinetic_energy_and_motion": "O 86%; bends P₂O₇ groups"}, {"frequency_cm-1": 416, "symmetry": "Au", "allowed_in": "infrared", "gruneisen_parameter": 0.17, "slope_cm-1_per_GPa": 0.8, "kinetic_energy_and_motion": "O 91%; bends P₂O₇ groups"}, {"frequency_cm-1": 480, "symmetry": "Au", "allowed_in": "infrared", "gruneisen_parameter": 0.73, "slope_cm-1_per_GPa": 3.7, "kinetic_energy_and_motion": "O 93%; bends P₂O₇ groups"}, {"frequency_cm-1": 514, "symmetry": "Au", "allowed_in": "infrared", "gruneisen_parameter": 0.13, "slope_cm-1_per_GPa": 0.7, "kinetic_energy_and_motion": "O 68%, P 29%; bends P₂O₇ groups"}, {"frequency_cm-1": 520, "symmetry": "Au", "allowed_in": "infrared", "gruneisen_parameter": 0.23, "slope_cm-1_per_GPa": 1.3, "kinetic_energy_and_motion": "O 65%, P 34%; bends P₂O₇ groups"}, {"frequency_cm-1": 525, "symmetry": "Ag", "allowed_in": "Raman", "gruneisen_parameter": 0.02, "slope_cm-1_per_GPa": 0.1, "kinetic_energy_and_motion": "O 62%, P 35%; bends P₂O₇ groups"}, {"frequency_cm-1": 558, "symmetry": "Ag", "allowed_in": "Raman", "gruneisen_parameter": 0.29, "slope_cm-1_per_GPa": 1.7, "kinetic_energy_and_motion": "O 76%, P 23%; bends P₂O₇ groups"}, {"frequency_cm-1": 566, "symmetry": "Au", "allowed_in": "infrared", "gruneisen_parameter": 0.27, "slope_cm-1_per_GPa": 1.7, "kinetic_energy_and_motion": "O 79%, P 21%; bends P₂O₇ groups"}, {"frequency_cm-1": 714, "symmetry": "Ag", "allowed_in": "Raman", "gruneisen_parameter": 0.24, "slope_cm-1_per_GPa": 1.8, "kinetic_energy_and_motion": "P 62%, O 38%; stretches P–O symmetrically"}, {"frequency_cm-1": 939, "symmetry": "Au", "allowed_in": "infrared", "gruneisen_parameter": 0.43, "slope_cm-1_per_GPa": 4.3, "kinetic_energy_and_motion": "O 88%; stretches P–O"}, {"frequency_cm-1": 1044, "symmetry": "Ag", "allowed_in": "Raman", "gruneisen_parameter": 0.34, "slope_cm-1_per_GPa": 3.8, "kinetic_energy_and_motion": "O 81%, P 19%; stretches P–O symmetrically"}, {"frequency_cm-1": 1056, "symmetry": "Au", "allowed_in": "infrared", "gruneisen_parameter": 0.48, "slope_cm-1_per_GPa": 5.4, "kinetic_energy_and_motion": "O 58%, P 42%; stretches P–O antisymmetrically"}, {"frequency_cm-1": 1072, "symmetry": "Au", "allowed_in": "infrared", "gruneisen_parameter": 0.12, "slope_cm-1_per_GPa": 1.4, "kinetic_energy_and_motion": "O 58%, P 42%; stretches P–O antisymmetrically"}, {"frequency_cm-1": 1088, "symmetry": "Ag", "allowed_in": "Raman", "gruneisen_parameter": 0.64, "slope_cm-1_per_GPa": 7.4, "kinetic_energy_and_motion": "O 60%, P 40%; stretches P–O antisymmetrically"}, {"frequency_cm-1": 1102, "symmetry": "Ag", "allowed_in": "Raman", "gruneisen_parameter": 0.28, "slope_cm-1_per_GPa": 3.2, "kinetic_energy_and_motion": "O 57%, P 43%; stretches P–O antisymmetrically"}, {"frequency_cm-1": 1115, "symmetry": "Au", "allowed_in": "infrared", "gruneisen_parameter": 0.65, "slope_cm-1_per_GPa": 7.7, "kinetic_energy_and_motion": "O 93%; stretches P–O antisymmetrically"}], "bulk_modulus_GPa": 94, "percent_change_of_axes_for_1_percent_of_volume": {"a": 0.41, "b": -0.03, "c": 0.71}}, "structure": {"cell": {"a": 4.503, "b": 5.253, "c": 5.525, "alpha": 103.7, "beta": 97.93, "gamma": 99.09}, "sites": [["Fe", "2i", 0.4826, 0.318, 0.6991], ["P", "2i", 0.0914, 0.784, 0.7868], ["O", "1a", 0, 0, 0], ["O", "2i", 0.2126, 0.3812, 0.3698], ["O", "2i", 0.2757, 0.9351, 0.6355], ["O", "2i", 0.2786, 0.6223, 0.9195]], "relaxed_in": "r²SCAN+U (U = 2.5 eV on Fe)", "starting_structure": "a measured one from the Crystallography Open Database"}, "ground_state": {"method": "r²SCAN+U", "program": "dft", "energy_above_hull_meV_per_atom": 0, "magnetic_order": "antiferromagnetic"}, "notes_on_the_results": {"notes": ["The lines at 69, 127 and 183 cm⁻¹ move too unevenly on the two sides to have a single slope. Squeezing and stretching give Grüneisen parameters of 11.56 and 3.59 at 69 cm⁻¹; 2.09 and 0.77 at 127 cm⁻¹; 0.68 and −0.67 at 183 cm⁻¹. Any other figure for such a line is the mean of the two sides', and counts as no value.", "Its harmonic spectrum, by frozen waves, has a mode of 45i cm⁻¹ at q = (1/2, 1/2, 0), so the crystal may distort at 0 K, and all of this is for the undistorted structure."]}, "run_times": {"this_property": ["r²SCAN+U relaxation in a fixed cell, 11 runs (22 atoms, 180 k-points, spin-polarised): from 48 s (3 steps) to 1.9 min (4 steps) on 16 vCPUs, summing to 13 min.", "r²SCAN+U finite-difference Γ-point phonons with their ground state, 3 runs (22 atoms, 40 k-points, spin-polarised): 9.3 to 17 min each on 16 vCPUs (AMD EPYC), summing to 36 min.", "Together these used 13 vCPU-hours."]}}